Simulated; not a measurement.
{"formula": "NiF2", "space_group": "P4_2/mnm", "property": "sound speeds, the Debye temperature, and rough estimates of the thermal conductivity", "method": {"name": "Christoffel's equation for sound, starting from the crystal as relaxed in vdW-DF3-opt2", "program": "VASP 6.6.1", "run_in": "vdW-DF3-opt2", "by_quantity": ["Debye temperature, longitudinal speed of sound, transverse speed of sound: vdW-DF3-opt2, from the elastic constants"], "in_general": "The elastic constants, from strained cells in the ground state's own method, give the speeds and the Debye temperature. Cahill's model gives the conductivity of a glass, and Slack's formula a rough one for the crystal, with no scattering calculated and the anharmonicity guessed from Poisson's ratio. In our test on 51 measured crystals, with r²SCAN's elastic constants, Slack's was typically off by a factor of 2.6, either way. The ground state's own program gives the stresses. Our own scripts fit the elastic constants to them, and apply the published formulas."}, "values": {"longitudinal_sound_speed_of_a_polycrystal_in_km/s": 5.91, "shear_sound_speed_of_a_polycrystal_in_km/s": 2.75, "Debye_mean_of_the_sound_speeds_in_km/s": 3.0, "highest_sound_speed_in_any_direction_in_km/s": 6.77, "lowest_sound_speed_in_any_direction_in_km/s": 1.37, "acoustic_impedance_of_a_polycrystal_in_MRayl": 28.4, "Debye_temperature_from_the_elastic_constants_in_K": 400, "least_lattice_thermal_conductivity_at_300_K_by_Cahill's_model_in_W/(m_K)": 1.08, "lattice_thermal_conductivity_at_300_K_by_Slack's_formula_in_W/(m_K)": 2.8}, "structure": {"cell": {"a": 4.655, "c": 3.078}, "sites": [["Ni", "2a", 0, 0, 0], ["F", "4f", 0.303, 0.303, 0]], "relaxed_in": "vdW-DF3-opt2", "starting_structure": "a measured one from the Crystallography Open Database"}, "notes_on_the_results": {"notes": ["Sound, from the elastic constants by VASP's vdW-DF3-opt2: in a polycrystal 5.91 km/s lengthwise and 2.75 in shear, from a bulk modulus of 119 GPa, a shear modulus of 36.5 GPa and a density of 4.82 g/cm³. Its acoustic impedance is 28.4 MRayl.", "The three waves' speeds in km/s are 5.28, 4.46 and 2.87 along a; 6.63, 2.87 and 2.87 along c. Over all directions they range from 1.37 to 6.77.", "Debye temperature: 400 K, from a mean speed of 3.00 km/s, which is over the single crystal's directions and weights the slowest waves most.", "Cahill's model gives 1.08 W/(m K) at 300 K for the conductivity that its lattice would have as a glass, which is roughly the least that it could have.", "Slack's formula gives 2.8 W/(m K) at 300 K, for 6 atoms in the primitive cell and a Grüneisen parameter of 2.23, which is only guessed from Poisson's ratio, 0.36. No scattering of phonons was calculated."]}, "run_times": {"this_calculation": ["The learned potential PET-OMat, finite-difference Hessian to precondition DFT's relaxation, 5 runs (6 atoms): 8 to 9 s each on 4 vCPUs (AMD EPYC), summing to 43 s.", "VASP, vdW-DF3-opt2 relaxation in a fixed cell for the elastic constants, 5 runs (6 atoms, 300 k-points, spin-polarised): from 1.9 min (2 steps) to 4.7 min (3 steps) on 16 vCPUs, summing to 14 min.", "Together these used 3.7 vCPU-hours."]}}